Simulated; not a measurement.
{"formula": "MgHf2Zn2", "space_group": "P4/mbm", "property": "orbital make-up of the electronic states", "method": {"name": "r²SCAN, with Löwdin's projections of the states", "program": "our DFT code", "known_error": "In our tests on 61 crystals, our DFT code and VASP agreed within 0.05 eV on a centre and 1 point on a share nine times in ten, but another choice of orbitals often changes a share by 10 to 60% of itself, and typically moves a centre by 0.1 eV, or by 0.3 for an early metal's d and 0.7 for a metal's p."}, "notes": ["Our DFT code projects the states on free atoms' orbitals, made orthogonal by Löwdin's method, and our own script averages over energy, so counts and shares are approximate.", "A shell's centre is the mean energy of the middle 80% of its filled states, over all its element's atoms, and its marks are the means around their 10% and 90% points. Its count includes its share of the bonds, so a formally empty shell has one too.", "In our tests against measurement (in arXiv:1505.05245 and arXiv:2007.11150), r²SCAN put the d states of Zn and Cd 1.6 to 3.2 eV too high.", "Energies are from the Fermi level, and states are counted down to −17 eV. A shell may have gaps between its marks, so its centre is a mean and needn't be a level. Weight in a distant band can pull a mark far out, and the centre too.", "Densities of states are of both spins, and are converged to about 5%, except beside narrow peaks and in dips. Those at the Fermi level are averaged over about 0.1 eV, so beside a steep edge they take in its tail.", "The rest of the states lies in shells that aren't named, such as most elements' outer s, or in no orbital, as between the atoms. Most metals' empty p shells aren't projected on, so their neighbours' counts and shares take in part of that weight.", "These states are calculated without spin–orbit coupling, which would split Hf 5d."], "caution": "The crystal's structure or ground state is in some doubt; see the notes after the results.", "structure": {"cell": {"a": 7.269, "c": 3.505}, "sites": [["Mg", "2a", 0, 0, 0], ["Hf", "4h", 0.1727, 0.6727, 0.5], ["Zn", "4g", 0.375, 0.875, 0]], "relaxed_in": "r²SCAN", "starting_structure": "a calculated one from the Alexandria database"}, "values": {"filled_shells": {"Hf 5d": {"electrons_per_atom": 3.6, "centre_eV": -1.65, "lower_mark_eV": -5.1, "upper_mark_eV": -0.2}, "Zn 3d": {"electrons_per_atom": 9.9, "centre_eV": -7.38, "lower_mark_eV": -7.7, "upper_mark_eV": -7.1}}, "states_at_the_fermi_level_per_eV_per_atom": 0.67, "mean_states_per_eV_per_atom_in_ranges_from_the_fermi_level": {"−1.5 to 0 eV": 0.76, "−0.3 to 0 eV": 0.75, "0 to 0.3 eV": 0.54, "0 to 1.5 eV": 0.57}, "shares_at_the_fermi_level_percent": {"Hf 5d": 76, "Zn 3d": 2, "the rest": 23}, "states_at_the_fermi_level_per_eV_per_atom_of_its_element": {"Hf 5d": 1.27, "Zn 3d": 0.028}}, "ground_state": {"method": "r²SCAN", "program": "our DFT code", "energy_above_hull_meV_per_atom": 58, "magnetic_order": "none"}, "notes_on_the_results": {"notes": ["Within 1.5 eV of the Fermi level the density of states, per eV and atom and averaged over about 0.1 eV, is highest (1.09) at +1.30 eV. Within 1.5 eV of the Fermi level it is lowest (0.22) at +0.75 eV.", "The remaining notes are on the crystal's structure and ground state.", "Started from a learned potential's guess instead, DFT relaxes the crystal into another form, with space group P4/mbm and 18.50 Å³ per atom, which is 13 meV per atom lower, and which the energy above the hull doesn't count."]}, "run_times": {"this_property": ["Our DFT code, r²SCAN single point with density of states (10 atoms, 250 k-points, 1,539-point k-mesh for the density of states): 10 s on 16 vCPUs (AMD EPYC)."]}}